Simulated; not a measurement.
{"formula": "TaSnSb", "space_group": "Fddd", "property": "Bader charges", "method": {"name": "r²SCAN, with Bader's analysis of the density", "program": "our DFT code", "known_error": "In our tests on over 100 crystals, our DFT code's and VASP's mean charges of an element differed by 0.01 e in the median, and by about 0.3 e at most, in perchlorates, where our DFT code's match a calculation with all the electrons."}, "notes": ["A Bader charge is not an oxidation state: in a salt it's usually smaller, and in an alloy it also counts how the atoms share the space.", "Our own script averages the atoms' charges, and gives any maximum of the density on a bond between two like atoms of a non-metal or metalloid to those atoms.", "Electrons between the atoms, as in an electride, count as an atom's unless the density has a maximum there.", "The values leave out spin–orbit coupling.", "The remaining notes are on the crystal's structure and ground state.", "r²SCAN puts grey tin, the reference for Sn, about 0.1 eV per atom too far below white tin, the metal (against the real difference in Mehl et al., arXiv:2010.07168). So a metal's formation energy can be about 0.1 eV too high for each Sn atom, as our fit to measured intermetallics also finds, with a wide scatter. That changes its energy above the hull only where elemental Sn is a competing phase."], "values": {"mean_charges_e": {"Ta": 0.7, "Sn": -0.25, "Sb": -0.45}, "mean_basin_volumes_Å3": {"Ta": 16.8, "Sn": 23.8, "Sb": 25.6}}, "structure": {"origin_choice": 2, "cell": {"a": 5.524, "b": 9.858, "c": 19.448}, "sites": [["Ta", "16g", 0.125, 0.125, 0.2515], ["Sn", "16f", 0.125, 0.2937, 0.125], ["Sb", "16g", 0.125, 0.125, 0.5504]], "relaxed_in": "r²SCAN", "starting_structure": "a calculated one from the Alexandria database"}, "ground_state": {"method": "r²SCAN", "program": "our DFT code", "energy_above_hull_meV_per_atom": 55, "magnetic_order": "none"}, "run_times": {"this_property": ["Our DFT code, r²SCAN single point with Bader charges (12 atoms, 324 k-points): 63 s on 4 vCPUs (AMD EPYC)."]}}